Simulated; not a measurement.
{"property": "core-level binding energies and their shifts (XPS)", "surface": "α-cristobalite SiO₂(101) with 2.4 OSiMe₃ and 2.4 OH per nm²", "species": "GaCl3 (gallium trichloride), adsorbed whole. Its Ga is bonded to 1 O of the surface. It accepts 1 hydrogen bond.", "structure_from": "r²SCAN+rVV10 in our DFT code relaxed it, after a search with a learned potential. It's the lowest structure found in which the adsorbate stays whole, and its reactions, which may lead lower, weren't searched for. In that functional it lies at -1.20 eV from the clean slab and the free adsorbate.", "series": ["Core levels after adsorption of compounds of Ga on α-cristobalite SiO₂(101) with 2.4 OSiMe₃ and 2.4 OH per nm², changing the ligands", "Core levels after adsorption of the compounds MCl3 on α-cristobalite SiO₂(101) with 2.4 OSiMe₃ and 2.4 OH per nm², changing the central atom M", "Core levels after adsorption of GaCl3 on the metals, nitrides and oxides that meet in selective deposition, changing the surface"], "slab": "The slab was cut from the bulk crystal, with two sheets of tetrahedra. Its lowest layers are held at the bulk's places, and their cut bonds are capped with H. Its top was annealed with the learned potential PET-MAD-S 1.6, and r²SCAN+rVV10 then chose among several forms. SiMe₃ took the place of H in half of the silanols. Here its cell has 64 O, 36 Si, 48 H, 12 C, Ga and 3 Cl in all, on 1.63 nm², which makes 0.61 of the added species per nm². The groups are crowded, and this is one of several ways to place them.", "definition": "A binding energy is the energy that takes one electron out of that atom's core shell, with the other electrons relaxed and the nuclei held, as in the main line of an X-ray photoelectron spectrum (XPS). It counts from the clean face's vacuum level, with the substrate's own lines held where they are on the clean face, as spectra are aligned in practice. A measured spectrum counts from the sample's Fermi level, and so lies several eV lower, so it's the distances between the lines here, the substrate's included, that compare with one. A shift is this line less the other, so that a positive one is a higher binding energy. Its initial-state part is the change in the depth of the shell's Kohn–Sham level without a hole, and its final-state part is the rest, which is negative where the hole is better screened. Satellites, multiplets and vibrations are left out.", "method": "Plane-wave PAW DFT in VASP 6.6.1, in r²SCAN, HSE06 and PBEsol, all on that one structure, with a cutoff of 450 eV, real-space projectors, Gaussian smearing of 0.05 eV, the Γ point, and the Coulomb kernel cut off across the vacuum. The PAW files are O, Si_GW, H, C, Ga_d and Cl_GW. Each energy is the difference of two self-consistent total energies, with and without the hole (ΔSCF). The hole is spherical and has no spin, and the rest of the core is frozen. The runs have no spin. The electron leaves the slab. Our own classical correction turns the thin slab, with a hole in every cell, into a thick solid with one hole. It treats the hole as a charge in a layered dielectric (after Komsa and Pasquarello, Phys. Rev. Lett. 110, 095505, 2013), whose permittivity is the slab's own answer to a field in r²SCAN. With a hole the bands' fillings are held, with few or no empty bands, so VASP's warnings of too few bands and of their order are expected. The energy is minimised until a step gains under 3 meV, or for at most 16 steps (twice, if those still gain over 30), in PBEsol from the ground state's orbitals, and then in each other functional from the last one's. That aims at the state which grows out of the ground state, though where the hole pulls an empty level down, electrons can drift into it. Charges are Bader's, from critic2, and count the hole's own. They're only a rough guide to a shift, since a hole makes its atom's basin swell, and the border between two atoms of one element moves easily. So a species' gain of Bader electrons overstates what the hole draws from the slab, most of all where its atom is bonded to the surface. A bond here is a distance within about 0.4 Å of the sum of two covalent radii.", "scale": "The calculation gives only differences, so each functional is made to match one measured line of each element, which no shift depends on: Ga 2p3/2 at 1116.4 eV from the Fermi level in gallium (as given by the X-Ray Data Booklet), with HSE06 made to match r²SCAN on GaMe3 gas instead; Cl 2p3/2 at 207.39 eV in HCl gas (as given by Beach, 1985); O 1s at 539.9 eV in H2O gas (as given by Ozaki et al., 2016); Si 2p3/2 at 107.1 eV in SiH4 gas (our estimate from the 107.3 eV that Ozaki et al., 2016 give for Si 2p, which we take for the doublet's centre). ", "known_errors": "Our lab check was on OH, water and small molecules on oxides, half of them on TiO₂. r²SCAN missed 14 measured shifts between two lines of one element in one sample by 0.30 eV on average, or 11% of their mean size (HSE06 by 0.31 eV and PBEsol by 0.29 eV), and by 1.1 at most, and had the right sign in 14 of the 14 of 0.2 eV or more. It missed 4 distances between lines of unlike elements by 0.34 eV on average, or 0.16% (HSE06 by 0.26 eV and PBEsol by 0.53 eV), and by 0.5 at most. That met our own marks. It had no case like this one, with such a species on this sort of substrate, so these values' errors may be larger. The scale of Ga is set in a metallic crystal, and carries over to other materials less well. On such scales r²SCAN's binding energies of gases were off from measurements by -0.1 to +0.1 eV for Sn, -1.2 to -0.3 eV for Ti, -1.1 to -0.3 eV for Cr, +0.3 to +0.4 eV for Fe and +0.2 to +0.9 eV for Co (at most 0.3%), and no other element was tested. A distance between such a line and another element's has that error too, and shifts between like compounds should be surer. On the molecules by which we chose the PAW files, r²SCAN's shifts differed on average from those of all-electron PySCF, whose whole core relaxes, by 0.04 eV for Ga (2%; 4 molecules; 0.29 eV in the final-state part alone), 0.09 eV for Cl (3%; 7 molecules; 0.03 eV in the final-state part alone), 0.03 eV for O (2%; 8 molecules; 0.05 eV in the final-state part alone) and 0.18 eV for Si (7%; 6 molecules; 0.11 eV in the final-state part alone). In tests on a few insulators and semiconductors, a line moved by 0.03 eV on average and 0.16 at most with the holes twice as far apart, at the same coverage (21 holes, in PBEsol); by 0.03 eV on average and 0.10 at most with a thicker slab (9 holes, in PBEsol); by 0.01 eV on average and 0.08 at most with a finer k-mesh (15 holes, in PBEsol); by 0.03 eV on average and 0.13 at most with a cutoff of 600 eV and exact projectors (9 holes, in r²SCAN). Between our thin slabs of one compound, the distance of the substrate's own lines from each other varies by up to about 0.4 eV (0.7 in SrTiO₃). No shift of a surface species from a free molecule was checked against measurements, and such a one also has the error of the face's vacuum level. The lines are for this coverage, and include the field of the species in the other cells. In three PBEsol tests outside metals, a quarter of the coverage moved a line by 0.14 to 0.37 eV, or 14 to 27% of the species' change to the vacuum level. A line also depends on its structure: bonds 0.02 Å shorter moved one molecule's Hf 4f by 0.22 eV.", "substrate": {"about": "Its own lines are of a hole on one atom near the clean slab's middle, which is only 7 Å under its outermost atoms, moved by their initial-state shifts to the mean of that element's atoms there.", "binding_energy_eV": {"Si 2p3/2": {"r²SCAN": 107.84, "HSE06": 107.87, "PBEsol": 107.58}, "O 1s": {"r²SCAN": 537.27, "HSE06": 537.23, "PBEsol": 537.22}}, "electronic_permittivity_in_the_slab's_middle_in_r²SCAN": 2.2, "change_of_the_vacuum_level_from_the_clean_face's_in_r²SCAN_eV": 0.49}, "lines": [{"line": "Ga 2p3/2", "atom": "Ga1", "which_is": "Ga in GaCl3, bonded to 3 Cl, and to O of the surface", "atoms_like_it_with_itself": 1, "bond_lengths_ang": {"Cl": [2.13, 2.14, 2.15], "surface O": [2.01]}, "height_over_the_clean_face's_outermost_heavy_atom_ang": -1.7, "binding_energy_eV": {"r²SCAN": 1123.91, "HSE06": 1123.98, "PBEsol": 1123.62}, "in_r²SCAN": {"bader_charge_without_and_with_the_hole_e": [1.66, 1.97], "species'_gain_of_bader_electrons_with_the_hole": 0.16, "correction_for_the_hole's_images_already_included_eV": 2.14}}, {"line": "Cl 2p3/2", "atom": "Cl2", "which_is": "Cl in GaCl3, bonded to Ga", "atoms_like_it_with_itself": 3, "bond_lengths_ang": {"Ga": [2.14]}, "height_over_the_clean_face's_outermost_heavy_atom_ang": -0.5, "binding_energy_eV": {"r²SCAN": 204.24, "HSE06": 204.22, "PBEsol": 204.22}, "in_r²SCAN": {"bader_charge_without_and_with_the_hole_e": [-0.57, 0.13], "species'_gain_of_bader_electrons_with_the_hole": 0.12, "range_of_the_like_atoms'_initial-state_shifts_from_this_one_eV": [-0.07, 0.16], "correction_for_the_hole's_images_already_included_eV": 2.19}}, {"line": "O 1s", "atom": "O3", "which_is": "surface O bonded to H and Si, and to Ga of the species", "atoms_like_it_with_itself": 1, "bond_lengths_ang": {"H": [0.97], "Si": [1.69], "species Ga": [2.01]}, "height_over_the_clean_face's_outermost_heavy_atom_ang": -3.3, "binding_energy_eV": {"r²SCAN": 539.26, "HSE06": 539.24, "PBEsol": 539.1}, "shifts": [{"from": "the substrate's own line", "eV": {"r²SCAN": 2.0, "HSE06": 2.01, "PBEsol": 1.88}, "initial-state_part_in_r²SCAN_eV": 1.98, "final-state_part_in_r²SCAN_eV": 0.02}], "in_r²SCAN": {"bader_charge_without_and_with_the_hole_e": [-1.45, -0.9], "correction_for_the_hole's_images_already_included_eV": 2.08}}], "agreement_of_the_functionals": {"shifts_whose_sign_they_agree_on": 1, "shifts_whose_sign_they_disagree_on": 0, "their_mean_span": "0.13 eV, or 7% of the shifts' mean size"}, "clean_face's_top_atoms'_binding_energies_in_r²SCAN_eV": ["O bonded to H and Si, 3.3 Å deep: 537.76", "O bonded to 2 Si, 2.7 Å deep: 536.72"], "structure": {"about": "In Å, with z along the outward normal. The atoms with lines are numbered, and the rest of the species and the slab's nearest atoms follow.", "cell_ang": [[12.857, 0.0, 0.0], [-2.052, 12.692, 0.0], [0.0, 0.0, 23.0]], "atoms": ["Ga1 0.00 0.00 0.00", "Cl2 -0.90 1.53 1.19", "O3 0.31 1.05 -1.69", "Cl -1.36 -1.50 -0.68", "Cl 1.95 -0.75 0.50", "H 0.03 1.97 -1.61", "Si 0.42 0.41 -3.25", "H 3.47 -1.55 -1.37", "O 1.16 -0.99 -3.04", "O 1.28 1.44 -4.12", "O -1.04 0.21 -3.86", "H -3.10 -0.95 1.42", "H 1.94 2.00 0.91", "H -0.35 -3.26 1.37", "H -3.63 -3.21 0.17", "H 5.08 -0.48 0.20", "O -3.39 -0.26 -2.78", "H 0.09 4.50 1.92", "H 1.79 3.45 -0.09", "O 0.79 3.87 -3.35", "O -2.25 -3.44 -3.20", "O 0.30 -3.49 -2.72", "H 2.22 -4.07 0.43", "O -1.36 -4.81 -1.10", "O -2.50 2.22 -3.09", "H 4.31 1.06 2.13", "O 4.16 -2.14 -1.70", "Si 1.90 2.94 -4.09", "Si -1.07 -4.34 -2.59"]}, "run_times": ["the ground state of a slab in VASP, in PBEsol and then r²SCAN and then HSE06, with its answer to a field (164 atoms): 2,053 s on 16 vCPUs (AMD EPYC).", "a core hole of a slab in VASP, in PBEsol and then r²SCAN and then HSE06, 3 runs (164 atoms): 778 to 1,408 s each on 16 vCPUs (AMD EPYC, Intel Xeon)."]}